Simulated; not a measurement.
{"formula": "Sr4Ga2O7", "space_group": "P2_1/c", "property": "electric field gradients and quadrupole couplings", "method": {"name": "r²SCAN", "program": "dft", "known_error": "In our tests on 74 crystals, 83 quadrupole couplings of various elements lay typically 10% from the measured ones, and within 25% four times in five, though small ones can be far off."}, "notes": ["The gradients are for atoms at rest. Vzz is the tensor's principal value of largest size. A coupling is the size of eQVzz/h, for the isotope's tabulated quadrupole moment Q (Stone, IAEA, INDC(NDS)-0833, 2021). A site's number counts its element's sites in the structure's order.", "The remaining notes are on the crystal's structure and ground state.", "The gap in r²SCAN is typically 20 to 30% too narrow, by our tests."], "caution": "Some of these results are doubtful; see the notes after them.", "structure": {"cell": {"a": 16.947, "b": 10.21, "c": 7.01, "beta": 97.86}, "sites": [["Sr", "4e", 0.0888, 0.2074, 0.994], ["Sr", "4e", 0.0922, 0.5671, 0.1493], ["Sr", "4e", 0.242, 0.7139, 0.4609], ["Sr", "4e", 0.2523, 0.0475, 0.2935], ["Sr", "4e", 0.407, 0.2333, 0.0445], ["Sr", "4e", 0.4161, 0.6057, 0.148], ["Ga", "4e", 0.0685, 0.57, 0.7072], ["Ga", "4e", 0.268, 0.0629, 0.7991], ["Ga", "4e", 0.4115, 0.5759, 0.6855], ["O", "2a", 0, 0, 0], ["O", "4e", 0.0098, 0.1391, 0.6588], ["O", "4e", 0.1104, 0.0817, 0.3291], ["O", "4e", 0.1415, 0.6987, 0.6935], ["O", "4e", 0.1851, 0.0335, 0.937], ["O", "4e", 0.2523, 0.5616, 0.1076], ["O", "4e", 0.2925, 0.2269, 0.731], ["O", "4e", 0.336, 0.6797, 0.7769], ["O", "4e", 0.3622, 0.5057, 0.4502], ["O", "4e", 0.4254, 0.062, 0.3567], ["O", "4e", 0.4962, 0.681, 0.6708]], "relaxed_in": "r²SCAN", "starting_structure": "a guess, made by putting other elements into another crystal's structure, and relaxing or resizing it with learned potentials"}, "values": {"sites": {"Sr1": {"Vzz_1e21_V_per_m2": 11.1, "asymmetry": 0.98, "isotope": "87Sr", "quadrupole_coupling_size_MHz": 81.5, "highest_NQR_line_MHz": 12.5}, "Sr2": {"Vzz_1e21_V_per_m2": 9.76, "asymmetry": 0.69, "isotope": "87Sr", "quadrupole_coupling_size_MHz": 72.0, "highest_NQR_line_MHz": 11.5}, "Sr3": {"Vzz_1e21_V_per_m2": -5.49, "asymmetry": 0.5, "isotope": "87Sr", "quadrupole_coupling_size_MHz": 40.5, "highest_NQR_line_MHz": 6.61}, "Sr4": {"Vzz_1e21_V_per_m2": 7.39, "asymmetry": 0.99, "isotope": "87Sr", "quadrupole_coupling_size_MHz": 54.5, "highest_NQR_line_MHz": 8.31}, "Sr5": {"Vzz_1e21_V_per_m2": -6.96, "asymmetry": 0.65, "isotope": "87Sr", "quadrupole_coupling_size_MHz": 51.4, "highest_NQR_line_MHz": 8.26}, "Sr6": {"Vzz_1e21_V_per_m2": 6.06, "asymmetry": 0.77, "isotope": "87Sr", "quadrupole_coupling_size_MHz": 44.7, "highest_NQR_line_MHz": 7.08}, "Ga1": {"Vzz_1e21_V_per_m2": 7.19, "asymmetry": 0.73, "Vzz_axis": "at 89° to its shortest bond (to O)", "isotope": "69Ga", "quadrupole_coupling_size_MHz": 29.7, "highest_NQR_line_MHz": 16.1}, "Ga2": {"Vzz_1e21_V_per_m2": 8.26, "asymmetry": 0.8, "Vzz_axis": "towards a neighbouring O", "isotope": "69Ga", "quadrupole_coupling_size_MHz": 34.1, "highest_NQR_line_MHz": 18.8}, "Ga3": {"Vzz_1e21_V_per_m2": -5.13, "asymmetry": 0.89, "Vzz_axis": "at 14° to its shortest bond (to O)", "isotope": "69Ga", "quadrupole_coupling_size_MHz": 21.2, "highest_NQR_line_MHz": 11.9}, "O1": {"Vzz_1e21_V_per_m2": 9.39, "asymmetry": 0.21, "isotope": "17O", "quadrupole_coupling_size_MHz": 5.81, "highest_NQR_line_MHz": 1.73}, "O2": {"Vzz_1e21_V_per_m2": 4.74, "asymmetry": 0.43, "isotope": "17O", "quadrupole_coupling_size_MHz": 2.94, "highest_NQR_line_MHz": 0.852}, "O3": {"Vzz_1e21_V_per_m2": 6.09, "asymmetry": 0.31, "isotope": "17O", "quadrupole_coupling_size_MHz": 3.77, "highest_NQR_line_MHz": 1.11}, "O4": {"Vzz_1e21_V_per_m2": 6.36, "asymmetry": 0.34, "isotope": "17O", "quadrupole_coupling_size_MHz": 3.93, "highest_NQR_line_MHz": 1.16}, "O5": {"Vzz_1e21_V_per_m2": 5.57, "asymmetry": 0.25, "isotope": "17O", "quadrupole_coupling_size_MHz": 3.45, "highest_NQR_line_MHz": 1.02}, "O6": {"Vzz_1e21_V_per_m2": 5.18, "asymmetry": 0.42, "isotope": "17O", "quadrupole_coupling_size_MHz": 3.21, "highest_NQR_line_MHz": 0.932}, "O7": {"Vzz_1e21_V_per_m2": 5.65, "asymmetry": 0.21, "isotope": "17O", "quadrupole_coupling_size_MHz": 3.5, "highest_NQR_line_MHz": 1.04}, "O8": {"Vzz_1e21_V_per_m2": 3.69, "asymmetry": 0.17, "isotope": "17O", "quadrupole_coupling_size_MHz": 2.28, "highest_NQR_line_MHz": 0.681}, "O9": {"Vzz_1e21_V_per_m2": 8.0, "asymmetry": 0.29, "isotope": "17O", "quadrupole_coupling_size_MHz": 4.95, "highest_NQR_line_MHz": 1.46}, "O10": {"Vzz_1e21_V_per_m2": 5.39, "asymmetry": 0.3, "isotope": "17O", "quadrupole_coupling_size_MHz": 3.34, "highest_NQR_line_MHz": 0.983}, "O11": {"Vzz_1e21_V_per_m2": 5.21, "asymmetry": 0.27, "isotope": "17O", "quadrupole_coupling_size_MHz": 3.22, "highest_NQR_line_MHz": 0.954}}}, "ground_state": {"method": "r²SCAN", "program": "dft", "energy_above_hull_meV_per_atom": 0, "magnetic_order": "none"}, "notes_on_the_results": {"notes": ["By Löwdin's projections, Ga1's p orbital along the axis of Vzz holds 0.44 electrons, and the two across it 0.47 each on average; Ga2's p orbital along the axis of Vzz holds 0.45 electrons, and the two across it 0.47 each on average; Ga3's p orbital along the axis of Vzz holds 0.48 electrons, and the two across it 0.46 each on average. These counts move charge from anions to cations, so they compare only between sites with like neighbours, and to about 0.03 electron. In our tests an imbalance of under 0.2 electron followed the gradient poorly.", "Where the asymmetry is near 1, Vzz's sign and axis say little."]}, "run_times": {"this_property": ["r²SCAN single point with electric field gradients (78 atoms, 36 k-points): 50 s on 16 vCPUs (AMD EPYC).", "r²SCAN single point (78 atoms, 36 k-points): 98 s on 16 vCPUs (AMD EPYC).", "Together these used 39 vCPU-minutes."]}}